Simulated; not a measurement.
{"subject": "ZnO with In on 2.78% of the Zn sites (1.2×10²¹ cm⁻³)", "series": ["Dopants on 2.78% of the Zn sites of ZnO (1.2×10²¹ cm⁻³)", "In on Zn in ZnO"], "host": {"name": "ZnO", "space_group": "P6_3mc", "conventional_vectors_ang": {"a": [3.235, 0.0, 0.0], "b": [-1.618, 2.802, 0.0], "c": [0.0, 0.0, 5.212]}, "about": "Its lattice was relaxed beforehand in our DFT code, with r²SCAN.", "conduction_edge_at": "Γ", "valence_edge_at": "Γ"}, "cell": {"about": "One neutral dopant in a periodic cell with the undoped lattice, so the dopants form an ordered array, all of them substitutional, with no pairs, clusters or compensating defects. It doesn't show whether so much can be dissolved, or how much of it would be active in a real sample. In particular, one neutral dopant can't form a negative DX centre by taking another's electron.", "formula": "Zn35O36In", "nearest_dopants_apart_ang": 9.7, "vectors_ang": [[9.706, 0.0, 0.0], [4.853, 8.406, 0.0], [0.0, 0.0, 10.423]]}, "structure": {"method": "r²SCAN in VASP 6.6.1 (our patched build), on a k-mesh of 3×3×3, through Γ, with our own optimiser. PBEsol first relaxed 6 starts with no symmetry in a cell of 72 atoms: the dopant on its site, with its neighbours moved out or in, with a bond broken in either of two ways, and shaken. r²SCAN then relaxed the lowest few there, each with the symmetry that it nearly had, and the best once more with no symmetry and a bond stretched. A form with less symmetry is taken only if it's lower by about 0.03 eV. In r²SCAN, a dopant whose valence differs from the replaced atom's began with a moment, and unless one is given lost it, or was lower without it. A hybrid's own relaxation, which wasn't run, might trap a carrier that this leaves free.", "site": "Zn site, beside 4 O", "point_group": "3m", "keeps_the_site's_symmetry": true, "dopant's_move_ang": 0.02, "bonds_ang": ["O 2.062", "O 2.062", "O 2.062", "O 2.079"], "the_replaced_atom's_bonds_ang": ["O 1.971", "O 1.971", "O 1.971", "O 1.978"], "atoms_near_the_dopant_ang": ["In 0.000 0.000 0.000", "O -1.695 -0.979 -0.649", "O 0.000 1.957 -0.649", "O 1.695 -0.979 -0.649", "O 0.000 0.000 2.079", "O 0.000 0.000 -3.152", "Zn -1.655 -0.956 -2.659", "Zn 0.000 1.911 -2.659", "Zn 1.655 -0.956 -2.659", "Zn 1.652 2.841 0.028", "Zn -1.635 -2.851 0.028", "Zn 3.286 0.010 0.028", "Zn 1.635 -2.851 0.028", "Zn -3.287 0.010 0.028", "Zn -1.652 2.841 0.028", "Zn -1.654 -0.955 2.686", "Zn 0.000 1.910 2.686", "Zn 1.654 -0.955 2.686", "O 3.230 1.865 -0.613", "O 0.000 -3.730 -0.613", "O -3.230 1.865 -0.613", "O 1.613 2.797 1.996", "O -1.616 -2.795 1.996", "O 3.229 -0.002 1.996", "O 1.616 -2.795 1.996", "O -3.229 -0.002 1.996", "O -1.613 2.797 1.996"]}, "lattice_strain": {"method": "r²SCAN in VASP 6.6.1 (our patched build): the doped cell's stress, less the undoped cell's and corrected for the plane waves' cutoff and the forces left on its atoms, over the host's stiffness. This is the strain that would free the cell, to first order, averaged over the dopant's orientations. It includes the free carriers' own effect. The bands below are at the undoped lattice, and the gap's further change is the undoped host's under this strain, in r²SCAN.", "known_error": "Against measured lattices, for 17 dopants in Si, Ge, diamond, GaAs, GaSb and two oxides, the median error in the strain over the dopants' density was 0.25 Å³, or 9%, with every sign right, which passed our check. In those oxides, Nb's in SrTiO₃ was 1% too large, and Sn's in In₂O₃ 37% too small. It has no layered host.", "mean_linear_strain_percent": 0.389, "by_axis_percent": {"across c": 0.387, "along c": 0.393}, "linear_strain_over_the_dopants'_density_ang3": 3.31, "gap's_further_change_eV": -0.017}, "bands": {"method": "Each method is a self-consistent run in VASP 6.6.1 (our patched build) on the structure above, with a Gaussian smearing of 0.08 eV and no spin–orbit coupling. Our own script unfolds its orbitals by projecting them on the host's Bloch states. A doped cell's band edge is where most of the weight of the host's edge state has gone, so the dopant's own states may lie in the gap beyond it. Where the dopant splits degenerate states, an edge or valley is the mean of those that fold onto one k-point of the cell. Changes are from the same cell with no dopant, and an edge's own shift is against the mean potential at the cores of the host's atoms beyond the dopant's neighbours. A share on an atom is that of the weight within all the atoms' spheres. Carriers count as free where over half of their orbital (or 35%, if that gives a whole number of them) lies on the host's few states nearest the edge, or nearly all on its nearest dozen, and the edge itself holds some. Two filled orbitals that share one such state evenly count as one. The plane waves reach 430 eV, with the PAW files In_d_GW, O_GW and Zn_GW. The undoped host's Fermi surface for that many carriers comes from fine k-meshes of its primitive cell, in the same method, at 0 K, and gives the rigid bands' values. The unfolded band's shift and slope at one pair of k-points then give the values with the dopant, and those with the same carriers in a uniform background in its place. Those points lie away from the array's Bragg planes, on HSE06's surface for the nearest of 0.5, 1, 2 or 3 carriers in the cell. An ordered array also slows an orbital just by mixing in the host's states that it folds nearby, as a random alloy wouldn't. So the slope is divided by that which the same mixture of up to 14 of the nearest would have in the rigid bands. The Fermi level and the edges keep the array's repulsion between those states, except among nearly level ones, whose mean is taken. The optical mass is ne²/ε₀ωp², with ωp unscreened, so a measured plasma edge lies lower by about √ε∞. It has no enhancement by phonons. None of these functionals has the carriers' dynamical screening, which narrows a real doped crystal's gap, and only the hybrid has part of their exchange. The absorption edge is the lowest vertical transition that the carriers don't block, whether or not it's allowed, with no excitons or band tails. The band that holds no carriers is taken to shift as its edge does. The array folds host states near the conduction edge onto each other, and the dopant's self-consistent potential mixes them. The scattering potential is the root-mean-square matrix element between those that first become nearly level, about 1.05 eV from the edge and 0.60 Å⁻¹ apart, times the cell's volume. Where a second band is nearly level at the same wavevector, the mean includes the element with it too, which may be zero by symmetry. In the Born approximation the rate of scattering between them goes as its square. It isn't a mobility, and says nothing of scattering between other states. It's left out where the dopant mixes them strongly with further levels.", "known_error": "The masses missed our check against measured plasma energies: for 10 pairs of host and dopant, HSE06's median error was 32%, and the meta-GGAs' 19 to 34%. In HSE06, Mo in In₂O₃ got no mass, and counts as a miss. P in Ge was within 1%, Sn in In₂O₃ about 10% too light, C in GaAs 45% too heavy, and Nb in SrTiO₃ 65% too light. Two labs' masses for Al in ZnO themselves differ by a factor of 1.8. The rise of the absorption edge, or of the Fermi level over the valence edge, missed our check: for 10 donors in oxides and GaN, HSE06's was always above the measured one, by a median of 0.24 eV, or 82%, and the meta-GGAs' by 0.23 to 0.29 eV. It had the right order in 39 of the 41 pairs of one lab's samples that differ by over 0.05 eV. The gap's narrowing by carriers missed our check: for Si in β-Ga₂O₃ and Zn in GaAs, HSE06 gave only about 12% of that inferred from measurements, and the meta-GGAs about 5%. In our tests on F in ZnO and Al in Si, a cutoff of 620 eV with finer grids moved the meta-GGAs' change of gap, Fermi level and mass by at most 1%. For Al in 54 atoms of Si, a finer k-mesh moved HSE06's by 3%, 1% and under 1%. The array's shape matters. For 147 dopants in two shapes of cell, scaled to one concentration, r²SCAN's change of gap differed by a median of 0.012 eV (28% of it), and for one in ten by over 0.04 eV, or more than its own size. Between two shapes of cell, for 120 donors and acceptors in r²SCAN, the dopant's effect on the Fermi level differed by a median of 0.006 eV (2% of its depth), and for one in ten by over 0.04 eV (9%). Its effect on the mass differed by under 4% of the mass for nine in ten.", "HSE06, a screened hybrid": {"k_mesh": "2×2×2, shifted off Γ", "spin": "It was run without spin.", "outcome": "Each dopant gives 1 free electron to the host's conduction band, or 1.2×10²¹ cm⁻³.", "undoped_gap_eV": 2.514, "gap_change_eV": -0.242, "conduction_edge": {"shift_eV": -0.266, "weight_kept_percent": 98, "on_the_dopant_percent": 6.0}, "valence_edge": {"shift_eV": -0.024, "weight_kept_percent": 95, "on_the_dopant_percent": 0.1}, "free_electrons": {"with_the_dopant": {"fermi_level_above_the_conduction_edge_eV": 1.174, "fermi_level_above_the_valence_edge_eV": 3.445, "absorption_edge's_rise_eV": 1.072, "optical_mass_in_electron_masses": 0.443, "unscreened_plasma_energy_eV": 1.91}, "undoped_in_a_uniform_background": {"gap_change_eV": -0.136, "fermi_level_above_the_conduction_edge_eV": 1.214, "absorption_edge's_rise_eV": 1.219, "optical_mass_in_electron_masses": 0.437, "unscreened_plasma_energy_eV": 1.93}, "undoped_with_rigid_bands": {"fermi_level_above_the_conduction_edge_eV": 1.175, "absorption_edge's_rise_eV": 1.316, "optical_mass_in_electron_masses": 0.447, "optical_mass_by_axis": {"across c": 0.453, "along c": 0.435}, "unscreened_plasma_energy_eV": 1.9, "states_at_the_fermi_level_per_eV_cm3": 1.9e+21}}, "band_at_the_fermi_surface": {"slope_over_the_undoped_band's": 1.01, "with_only_the_seven_nearest_put_down_to_the_array": 1.0, "with_the_array's_own_slowing": 0.94, "weight_kept_percent": 91, "on_the_dopant_percent": 8.4, "mostly_in_its_shell": "s", "on_the_replaced_atom_when_undoped_percent": 1.3}, "scattering_potential_for_electrons_eV_ang3": 130.0}, "r²SCAN, a meta-GGA": {"k_mesh": "4×4×4, shifted off Γ", "spin": "It was run without spin.", "outcome": "Each dopant gives 1 free electron to the host's conduction band, or 1.2×10²¹ cm⁻³.", "undoped_gap_eV": 1.232, "gap_change_eV": -0.131, "conduction_edge": {"shift_eV": -0.148, "weight_kept_percent": 98, "on_the_dopant_percent": 6.3}, "valence_edge": {"shift_eV": -0.017, "weight_kept_percent": 94, "on_the_dopant_percent": 0.1}, "free_electrons": {"with_the_dopant": {"fermi_level_above_the_conduction_edge_eV": 1.191, "fermi_level_above_the_valence_edge_eV": 2.292, "absorption_edge's_rise_eV": 1.194, "optical_mass_in_electron_masses": 0.479, "unscreened_plasma_energy_eV": 1.84}, "undoped_in_a_uniform_background": {"gap_change_eV": -0.025, "fermi_level_above_the_conduction_edge_eV": 1.222, "absorption_edge's_rise_eV": 1.332, "optical_mass_in_electron_masses": 0.469, "unscreened_plasma_energy_eV": 1.86}, "undoped_with_rigid_bands": {"fermi_level_above_the_conduction_edge_eV": 1.216, "absorption_edge's_rise_eV": 1.35, "optical_mass_in_electron_masses": 0.47, "optical_mass_by_axis": {"across c": 0.477, "along c": 0.457}, "unscreened_plasma_energy_eV": 1.86, "states_at_the_fermi_level_per_eV_cm3": 2e+21}, "rigid_bands'_change_with_spin_orbit_coupling": {"fermi_level's_depth_eV": 0.001, "optical_mass_percent": 0}}, "band_at_the_fermi_surface": {"slope_over_the_undoped_band's": 0.98, "with_only_the_seven_nearest_put_down_to_the_array": 0.98, "with_the_array's_own_slowing": 0.92, "weight_kept_percent": 92, "on_the_dopant_percent": 8.4, "mostly_in_its_shell": "s", "on_the_replaced_atom_when_undoped_percent": 1.2}, "scattering_potential_for_electrons_eV_ang3": 99.0}, "TASK, a meta-GGA made for band gaps": {"k_mesh": "4×4×4, shifted off Γ", "spin": "It was run without spin.", "outcome": "Each dopant gives 1 free electron to the host's conduction band, or 1.2×10²¹ cm⁻³.", "undoped_gap_eV": 2.069, "gap_change_eV": -0.189, "conduction_edge": {"shift_eV": -0.204, "weight_kept_percent": 97, "on_the_dopant_percent": 6.3}, "valence_edge": {"shift_eV": -0.015, "weight_kept_percent": 94, "on_the_dopant_percent": 0.1}, "free_electrons": {"with_the_dopant": {"fermi_level_above_the_conduction_edge_eV": 1.104, "fermi_level_above_the_valence_edge_eV": 2.983, "absorption_edge's_rise_eV": 1.052, "optical_mass_in_electron_masses": 0.469, "unscreened_plasma_energy_eV": 1.86}, "undoped_in_a_uniform_background": {"gap_change_eV": -0.068, "fermi_level_above_the_conduction_edge_eV": 1.15, "absorption_edge's_rise_eV": 1.22, "optical_mass_in_electron_masses": 0.458, "unscreened_plasma_energy_eV": 1.88}, "undoped_with_rigid_bands": {"fermi_level_above_the_conduction_edge_eV": 1.139, "absorption_edge's_rise_eV": 1.277, "optical_mass_in_electron_masses": 0.46, "optical_mass_by_axis": {"across c": 0.467, "along c": 0.446}, "unscreened_plasma_energy_eV": 1.88, "states_at_the_fermi_level_per_eV_cm3": 2e+21}}, "band_at_the_fermi_surface": {"slope_over_the_undoped_band's": 0.98, "with_only_the_seven_nearest_put_down_to_the_array": 0.97, "with_the_array's_own_slowing": 0.9, "weight_kept_percent": 90, "on_the_dopant_percent": 9.2, "mostly_in_its_shell": "s", "on_the_replaced_atom_when_undoped_percent": 1.2}, "scattering_potential_for_electrons_eV_ang3": 130.0}, "LAK, a meta-GGA made for gaps and bonding": {"k_mesh": "4×4×4, shifted off Γ", "spin": "It was run without spin.", "outcome": "Each dopant gives 1 free electron to the host's conduction band, or 1.2×10²¹ cm⁻³.", "undoped_gap_eV": 1.465, "gap_change_eV": -0.123, "conduction_edge": {"shift_eV": -0.14, "weight_kept_percent": 98, "on_the_dopant_percent": 6.5}, "valence_edge": {"shift_eV": -0.017, "weight_kept_percent": 94, "on_the_dopant_percent": 0.1}, "free_electrons": {"with_the_dopant": {"fermi_level_above_the_conduction_edge_eV": 1.152, "fermi_level_above_the_valence_edge_eV": 2.493, "absorption_edge's_rise_eV": 1.162, "optical_mass_in_electron_masses": 0.478, "unscreened_plasma_energy_eV": 1.84}, "undoped_in_a_uniform_background": {"gap_change_eV": -0.009, "fermi_level_above_the_conduction_edge_eV": 1.185, "absorption_edge's_rise_eV": 1.309, "optical_mass_in_electron_masses": 0.469, "unscreened_plasma_energy_eV": 1.86}, "undoped_with_rigid_bands": {"fermi_level_above_the_conduction_edge_eV": 1.181, "absorption_edge's_rise_eV": 1.315, "optical_mass_in_electron_masses": 0.469, "optical_mass_by_axis": {"across c": 0.475, "along c": 0.458}, "unscreened_plasma_energy_eV": 1.86, "states_at_the_fermi_level_per_eV_cm3": 2e+21}}, "band_at_the_fermi_surface": {"slope_over_the_undoped_band's": 0.98, "with_only_the_seven_nearest_put_down_to_the_array": 0.98, "with_the_array's_own_slowing": 0.92, "weight_kept_percent": 92, "on_the_dopant_percent": 8.7, "mostly_in_its_shell": "s", "on_the_replaced_atom_when_undoped_percent": 1.2}, "scattering_potential_for_electrons_eV_ang3": 100.0}, "agreement": "The methods agree on the number of free carriers. At the undoped lattice the gap narrows in HSE06, r²SCAN, TASK and LAK. Against the rigid bands', the optical mass changes by no more than 8% in HSE06, r²SCAN, TASK and LAK."}, "run_times": ["PBEsol relaxation of a doped cell in VASP, 6 runs (72 atoms): 378 to 719 s each on 8 vCPUs (AMD EPYC, Intel Xeon).", "r²SCAN relaxation of a doped cell in VASP, 3 runs (72 atoms): 1,307 to 3,212 s each on 32 vCPUs (AMD EPYC).", "r²SCAN bands of the doped cell in VASP (72 atoms): 946 s on 32 vCPUs (AMD EPYC).", "r²SCAN stress of the doped cell in VASP (72 atoms): 1,794 s on 16 vCPUs (AMD EPYC).", "r²SCAN stress of the undoped cell in VASP (72 atoms): 1,327 s on 16 vCPUs (AMD EPYC).", "r²SCAN bands of the undoped cell in VASP (72 atoms): 397 s on 32 vCPUs (AMD EPYC).", "r²SCAN bands of the undoped cell with carriers in a uniform background in VASP (72 atoms): 631 s on 32 vCPUs (AMD EPYC).", "TASK bands of the doped cell in VASP (72 atoms): 1,179 s on 32 vCPUs (AMD EPYC).", "TASK bands of the undoped cell in VASP (72 atoms): 701 s on 32 vCPUs (AMD EPYC).", "TASK bands of the undoped cell with carriers in a uniform background in VASP (72 atoms): 795 s on 32 vCPUs (AMD EPYC).", "LAK bands of the doped cell in VASP (72 atoms): 862 s on 32 vCPUs (Intel Xeon).", "LAK bands of the undoped cell in VASP (72 atoms): 556 s on 32 vCPUs (AMD EPYC).", "LAK bands of the undoped cell with carriers in a uniform background in VASP (72 atoms): 616 s on 32 vCPUs (AMD EPYC).", "HSE06 bands of the doped cell in VASP (72 atoms): 5,226 s on 32 vCPUs (AMD EPYC).", "HSE06 bands of the undoped cell in VASP (72 atoms): 3,887 s on 32 vCPUs (Intel Xeon).", "HSE06 bands of the undoped cell with carriers in a uniform background in VASP (72 atoms): 5,022 s on 32 vCPUs (AMD EPYC)."]}